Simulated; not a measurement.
{"series": "Core levels after a step on bare Co(0001): AlMe₃ monomer loses one Me after another, the first as it arrives from the gas", "what_changes": "the number of ligands already lost", "about": "These values are gathered from the members' own records, and the series may have further members that aren't given here. A pair of members is compared in the methods that have both. The methods disagree on it if two put it in opposite orders, each by more than any stated margin, and it's otherwise too close to tell if one is within that margin. Signs are counted likewise. A percentage is null where the mean size is within the margin. Agreement between methods doesn't show that they're right.", "quantities": [{"quantity": "Al 2p3/2 binding energy from the Fermi level, in eV", "methods_and_checks": ["Plane-wave PAW DFT in VASP 6.6.1, as the difference of total energies with and without a core hole, corrected on a surface for the hole's periodic images. Each functional takes the same structure, which r²SCAN+rVV10 in our DFT code relaxed, mostly from a learned potential's proposal. Each element's binding energies are tied to one measured line, so the functionals' agreement on their size shows little, and it's their changes between members that test them. The runs have a frozen core, and on our test molecules r²SCAN's 2p shifts of Al, Si, P and S were on average 6 to 7% larger than all-electron PySCF's, by up to 0.6 eV, and some metals' were off by as large a share or more. A small shift whose initial- and final-state parts nearly cancel can be off by a larger one. A member with unlike atoms of an element gives the sort that its note names. Unless the quantity names an element, that atom can be of another element from one member to the next, as the one that binds comes first. Outside metals each face has its own zero, its vacuum level, so a change of binding energy between faces includes that of their potentials, and spectra wouldn't show it as it stands. Members can differ in their site and coverage, and their own records have the known errors."], "members": [{"member": "0", "note": "2p3/2 of Al in C2H6Al, bonded to 2 C, and to 3 Co of the surface; its own record has a doubt; its sort is unchecked against measurements", "r²SCAN": 72.18, "RPBE": 72.23, "PBEsol": 72.23}, {"member": "2", "note": "2p3/2 of Al, bonded to 4 Co of the surface; its sort is unchecked against measurements", "r²SCAN": 72.13, "RPBE": 72.25, "PBEsol": 72.36}], "agreement": {"margin": 0.1, "all methods": {"on_each_member's_sign": {"agree": 2, "disagree": 0}, "on_each_pair's_order": {"agree": 0, "disagree": 0, "too_close_to_tell": 1}}, "RPBE against r²SCAN": {"on_each_member's_sign": {"agree": 2, "disagree": 0}, "on_each_pair's_order": {"agree": 0, "disagree": 0, "too_close_to_tell": 1}, "mean_difference": 0.085, "mean_absolute_difference_as_percent_of_the_mean_size": 0.1, "mean_absolute_difference_in_changes_between_members_as_percent_of_their_mean_size": null}, "PBEsol against r²SCAN": {"on_each_member's_sign": {"agree": 2, "disagree": 0}, "on_each_pair's_order": {"agree": 0, "disagree": 0, "too_close_to_tell": 1}, "mean_difference": 0.14, "mean_absolute_difference_as_percent_of_the_mean_size": 0.2, "mean_absolute_difference_in_changes_between_members_as_percent_of_their_mean_size": null}}}, {"quantity": "C 1s binding energy from the Fermi level, in eV", "methods_and_checks": ["Plane-wave PAW DFT in VASP 6.6.1, as the difference of total energies with and without a core hole, corrected on a surface for the hole's periodic images. Each functional takes the same structure, which r²SCAN+rVV10 in our DFT code relaxed, mostly from a learned potential's proposal. Each element's binding energies are tied to one measured line, so the functionals' agreement on their size shows little, and it's their changes between members that test them. The runs have a frozen core, and on our test molecules r²SCAN's 2p shifts of Al, Si, P and S were on average 6 to 7% larger than all-electron PySCF's, by up to 0.6 eV, and some metals' were off by as large a share or more. A small shift whose initial- and final-state parts nearly cancel can be off by a larger one. A member with unlike atoms of an element gives the sort that its note names. Unless the quantity names an element, that atom can be of another element from one member to the next, as the one that binds comes first. Outside metals each face has its own zero, its vacuum level, so a change of binding energy between faces includes that of their potentials, and spectra wouldn't show it as it stands. Members can differ in their site and coverage, and their own records have the known errors."], "members": [{"member": "0", "note": "1s of C in CH3, bonded to 3 H, and to 3 Co of the surface; its own record has a doubt; its sort is unchecked against measurements", "r²SCAN": 283.72, "RPBE": 283.86, "PBEsol": 283.91}, {"member": "2", "note": "1s of C in CH3, bonded to 3 H, and to 3 Co of the surface; its sort is unchecked against measurements", "r²SCAN": 283.88, "RPBE": 283.97, "PBEsol": 284.02}], "agreement": {"margin": 0.1, "all methods": {"on_each_member's_sign": {"agree": 2, "disagree": 0}, "on_each_pair's_order": {"agree": 1, "disagree": 0}}, "RPBE against r²SCAN": {"on_each_member's_sign": {"agree": 2, "disagree": 0}, "on_each_pair's_order": {"agree": 1, "disagree": 0}, "mean_difference": 0.115, "mean_absolute_difference_as_percent_of_the_mean_size": 0.0, "mean_absolute_difference_in_changes_between_members_as_percent_of_their_mean_size": 31.2}, "PBEsol against r²SCAN": {"on_each_member's_sign": {"agree": 2, "disagree": 0}, "on_each_pair's_order": {"agree": 1, "disagree": 0}, "mean_difference": 0.165, "mean_absolute_difference_as_percent_of_the_mean_size": 0.1, "mean_absolute_difference_in_changes_between_members_as_percent_of_their_mean_size": 31.3}}}, {"quantity": "shift from the substrate's own line, of a surface atom that the species has changed, in eV", "methods_and_checks": ["Plane-wave PAW DFT in VASP 6.6.1, as the difference of total energies with and without a core hole, corrected on a surface for the hole's periodic images. Each functional takes the same structure, which r²SCAN+rVV10 in our DFT code relaxed, mostly from a learned potential's proposal. Each element's binding energies are tied to one measured line, so the functionals' agreement on their size shows little, and it's their changes between members that test them. The runs have a frozen core, and on our test molecules r²SCAN's 2p shifts of Al, Si, P and S were on average 6 to 7% larger than all-electron PySCF's, by up to 0.6 eV, and some metals' were off by as large a share or more. A small shift whose initial- and final-state parts nearly cancel can be off by a larger one. A member with unlike atoms of an element gives the sort that its note names. Unless the quantity names an element, that atom can be of another element from one member to the next, as the one that binds comes first. Outside metals each face has its own zero, its vacuum level, so a change of binding energy between faces includes that of their potentials, and spectra wouldn't show it as it stands. Members can differ in their site and coverage, and their own records have the known errors."], "members": [{"member": "0", "note": "2p3/2 of surface Co bonded to 9 Co, and to C of the species; its own record has a doubt; its sort is unchecked against measurements", "r²SCAN": -0.07, "RPBE": -0.15, "PBEsol": -0.16}, {"member": "2", "note": "2p3/2 of surface Co bonded to 9 Co, and to C of the species; its own record has a doubt; its sort is unchecked against measurements", "r²SCAN": -0.06, "RPBE": -0.14, "PBEsol": -0.15}], "agreement": {"margin": 0.1, "all methods": {"on_each_member's_sign": {"agree": 0, "disagree": 0, "too_close_to_tell": 2}, "on_each_pair's_order": {"agree": 0, "disagree": 0, "too_close_to_tell": 1}}, "RPBE against r²SCAN": {"on_each_member's_sign": {"agree": 0, "disagree": 0, "too_close_to_tell": 2}, "on_each_pair's_order": {"agree": 0, "disagree": 0, "too_close_to_tell": 1}, "mean_difference": -0.08, "mean_absolute_difference_as_percent_of_the_mean_size": null, "mean_absolute_difference_in_changes_between_members_as_percent_of_their_mean_size": null}, "PBEsol against r²SCAN": {"on_each_member's_sign": {"agree": 0, "disagree": 0, "too_close_to_tell": 2}, "on_each_pair's_order": {"agree": 0, "disagree": 0, "too_close_to_tell": 1}, "mean_difference": -0.09, "mean_absolute_difference_as_percent_of_the_mean_size": null, "mean_absolute_difference_in_changes_between_members_as_percent_of_their_mean_size": null}}}]}